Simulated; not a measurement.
{"formula": "Rb2U2HfSe6", "space_group": "C2/m", "property": "orbital make-up of the electronic states", "method": {"name": "r²SCAN+rVV10, with Löwdin's projections of the states", "program": "our DFT code", "known_error": "In our tests on 61 crystals, our DFT code and VASP agreed within 0.05 eV on a centre and 1 point on a share nine times in ten, but another choice of orbitals often changes a share by 10 to 60% of itself, and typically moves a centre by 0.1 eV, or by 0.3 for an early metal's d and 0.7 for a metal's p."}, "notes": ["Our DFT code projects the states on free atoms' orbitals, made orthogonal by Löwdin's method, and our own script averages over energy, so counts and shares are approximate.", "A shell's centre is the mean energy of the middle 80% of its filled states, over all its element's atoms, and its marks are the means around their 10% and 90% points. Its count includes its share of the bonds, so a formally empty shell has one too.", "Energies are from the valence-band top, and states are counted down to −12 eV, or −17 for Rb 4p, U 6d, Hf 5d and Se 4p. A shell may have gaps between its marks, so its centre is a mean and needn't be a level. Weight in a distant band can pull a mark far out, and the centre too.", "In reality the 5f states of U are much changed by spin–orbit coupling and by correlation, which are left out, so their figures are only a rough guide.", "The shares of the highest filled and the lowest empty state are means over any states that are degenerate with them. Those within 0.3 eV can differ, since a flatter band nearby can outweigh that state.", "The rest of the states lies in shells that aren't named, such as most elements' outer s, or in no orbital, as between the atoms. Most metals' empty p shells aren't projected on, so their neighbours' counts and shares take in part of that weight.", "The d shell of U is wide enough to take in part of the neighbours' states, so its weight in the filled states can be too high.", "These states are calculated without spin–orbit coupling, which would split Hf 5d, Rb 4p and Se 4p, and could mix or swap the make-up of the band edges.", "The remaining notes are on the crystal's structure and ground state.", "A partly filled 5f shell has several states in r²SCAN, and a calculation can end in one that is up to 0.1 eV per atom above the lowest, with another gap and another ranking of the magnetic orders.", "The ground state's moments on uranium are the spins alone, without the orbital moments that spin–orbit coupling brings. The real moments on uranium, and their order, may be quite different, or they may vanish.", "r²SCAN puts the filled 5f levels of uranium too high and the empty ones too low, so the real gap may be much wider than r²SCAN's.", "The ground state's band edges weren't searched for again with spin–orbit coupling, so its gap with that may be too wide. The ground state's two gaps alone don't show whether spin–orbit coupling has inverted the bands.", "With spin–orbit coupling a gap in r²SCAN+rVV10 is usually too narrow, unless the bands are inverted, so it needn't be nearer the real one than the gap without.", "r²SCAN+rVV10 can choose the wrong magnetic order, or give one to a crystal that really has none."], "values": {"filled_shells": {"Rb 4p": {"electrons_per_atom": 6.0, "centre_eV": -12.25, "lower_mark_eV": -12.6, "upper_mark_eV": -12.1}, "U 6d": {"electrons_per_atom": 2.1, "centre_eV": null, "lower_mark_eV": null, "upper_mark_eV": -2.3}, "U 5f": {"electrons_per_atom": 3.1, "centre_eV": -0.38, "lower_mark_eV": -2.4, "upper_mark_eV": -0.1}, "Hf 5d": {"electrons_per_atom": 2.6, "centre_eV": null, "lower_mark_eV": null, "upper_mark_eV": -1.7}, "Se 4p": {"electrons_per_atom": 4.7, "centre_eV": -3.4, "lower_mark_eV": -4.7, "upper_mark_eV": -2.3}}, "shares_within_0.3_eV_of_the_valence_band_top_percent": {"U 5f": 86, "Se 4p": 5, "Hf 5d": 4, "U 6d": 3, "the rest": 2}, "shares_within_0.3_eV_of_the_conduction_band_bottom_percent": {"U 6d": 39, "Hf 5d": 32, "Se 4p": 12, "U 5f": 7, "the rest": 10}, "shares_of_the_highest_filled_state_percent": {"U 5f": 83, "Se 4p": 10, "Hf 5d": 4, "U 6d": 1, "the rest": 2}, "shares_of_the_lowest_empty_state_percent": {"U 6d": 42, "Hf 5d": 31, "Se 4p": 12, "U 5f": 3, "the rest": 12}}, "structure": {"cell": {"a": 7.173, "b": 12.272, "c": 8.429, "beta": 107.01}, "sites": [["Rb", "4g", 0, 0.1723, 0], ["U", "4h", 0, 0.3334, 0.5], ["Hf", "2c", 0, 0, 0.5], ["Se", "4i", 0.2419, 0, 0.306], ["Se", "8j", 0.2242, 0.1548, 0.6955]], "relaxed_in": "r²SCAN+rVV10", "starting_structure": "a calculated one from the Alexandria database"}, "ground_state": {"method": "r²SCAN+rVV10", "program": "our DFT code", "energy_above_hull_meV_per_atom": 17, "magnetic_order": "antiferromagnetic"}, "notes_on_the_results": {"notes": ["Part of U 6d lies far down, among the s bands, which pull its lower mark down to −13.5 eV, and can pull its centre too, which comes out at −4.87 eV, so neither is given as a value.", "Part of Hf 5d lies far down, among the s bands, which pull its lower mark down to −10.3 eV, and can pull its centre too, which comes out at −4.16 eV, so neither is given as a value.", "The highest energy at which Rb 4p holds most of the states is −11.97 eV, and the next band begins 6.50 eV above that."]}, "run_times": {"this_property": ["Our DFT code, r²SCAN+rVV10 single point with density of states (22 atoms, 48 k-points, 280-point k-mesh for the density of states, spin-polarised): 25 min on 16 vCPUs (Intel Xeon)."]}}